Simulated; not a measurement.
{"formula": "Ta2Cr3Si", "space_group": "R-3m", "property": "Bader charges", "method": {"name": "r²SCAN, with Bader's analysis of the density", "program": "our DFT code", "known_error": "In our tests on over 100 crystals, our DFT code's and VASP's mean charges of an element differed by 0.01 e in the median, and by about 0.3 e at most, in perchlorates, where our DFT code's match a calculation with all the electrons."}, "notes": ["A Bader charge is not an oxidation state: in a salt it's usually smaller, and in an alloy it also counts how the atoms share the space.", "Our own script averages the atoms' charges, and gives any maximum of the density on a bond between two like atoms of a non-metal or metalloid to those atoms.", "Electrons between the atoms, as in an electride, count as an atom's unless the density has a maximum there.", "The values leave out spin–orbit coupling.", "The remaining notes are on the crystal's structure and ground state.", "r²SCAN puts the magnetic metals Cr, Fe and Co too low in energy beside many of their compounds, so one that has been made can seem unstable, most of all where that element is among its competing phases."], "caution": "The crystal's structure or ground state is in some doubt; see the notes after the results.", "structure": {"cell": {"a": 4.819, "c": 12.162}, "sites": [["Ta", "6c", 0, 0, 0.3768], ["Cr", "9d", 0.5, 0, 0.5], ["Si", "3a", 0, 0, 0]], "relaxed_in": "r²SCAN", "starting_structure": "a calculated one from the Alexandria database"}, "values": {"mean_charges_e": {"Ta": 0.74, "Cr": -0.13, "Si": -1.1}, "mean_basin_volumes_Å3": {"Ta": 15.1, "Cr": 12.0, "Si": 15.3}}, "ground_state": {"method": "r²SCAN", "program": "our DFT code", "energy_above_hull_meV_per_atom": 41, "magnetic_order": "none"}, "notes_on_the_results": {"notes": ["The remaining notes are on the crystal's structure and ground state.", "Another structure of this formula, one from the Materials Project in space group P6_3/mmc, lies 19 meV per atom below the crystal."]}, "run_times": {"this_property": ["Our DFT code, r²SCAN single point with Bader charges (6 atoms, 10×10×10 k-mesh): 23 s on 4 vCPUs (AMD EPYC)."]}}